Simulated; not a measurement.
{"formula": "Pd9Zn2Sb", "space_group": "P4/mmm", "property": "Bader charges", "method": {"name": "r²SCAN, with Bader's analysis of the density", "program": "our DFT code", "known_error": "In our tests on over 100 crystals, our DFT code's and VASP's mean charges of an element differed by 0.01 e in the median, and by about 0.3 e at most, in perchlorates, where our DFT code's match a calculation with all the electrons."}, "notes": ["Sites are numbered by element in the order of the structure's list, and are given only where an element's atoms differ by 0.05 e or more.", "A Bader charge is not an oxidation state: in a salt it's usually smaller, and in an alloy it also counts how the atoms share the space.", "Our own script averages the atoms' charges, and gives any maximum of the density on a bond between two like atoms of a non-metal or metalloid to those atoms.", "Electrons between the atoms, as in an electride, count as an atom's unless the density has a maximum there.", "The values leave out spin–orbit coupling."], "values": {"mean_charges_e": {"Pd": -0.2, "Zn": 0.57, "Sb": 0.7}, "charges_of_unlike_sites_e": {"Pd1": -0.24, "Pd2": -0.21, "Pd3": -0.18, "Pd4": -0.2}, "mean_basin_volumes_Å3": {"Pd": 15.8, "Zn": 11.3, "Sb": 16.6}}, "structure": {"cell": {"a": 3.944, "c": 11.65}, "sites": [["Pd", "1a", 0, 0, 0], ["Pd", "2e", 0, 0.5, 0.5], ["Pd", "2g", 0, 0, 0.337], ["Pd", "4i", 0, 0.5, 0.1742], ["Zn", "2h", 0.5, 0.5, 0.3404], ["Sb", "1c", 0.5, 0.5, 0]], "relaxed_in": "r²SCAN", "starting_structure": "a calculated one from the Alexandria database"}, "ground_state": {"method": "r²SCAN", "program": "our DFT code", "energy_above_hull_meV_per_atom": 55, "magnetic_order": "none"}, "run_times": {"this_property": ["Our DFT code, r²SCAN single point with Bader charges (12 atoms, 486 k-points): 51 s on 4 vCPUs (Intel Xeon)."]}}